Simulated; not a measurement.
{"formula": "ErPt3", "space_group": "Pm-3m", "property": "relaxed structure and ground state", "method": {"name": "r²SCAN0", "program": "our DFT code", "in_general": "The crystal is relaxed with density functional theory in our DFT code, a plane-wave PAW code, using r²SCAN0, a hybrid of r²SCAN with a quarter of exact exchange, with spin. DFT starts from a learned potential's guess (PET-MAD or PET-OMat) where that lies near the starting structure, and from the starting structure too where the guess goes far. A few collinear magnetic orders are tried wherever a moment survives, and the relaxation keeps the starting symmetry unless such an order lowers it. All this is at 0 K, for perfectly ordered crystals, without zero-point energy, spin–orbit coupling, a Hubbard U or long-range dispersion forces. Here r²SCAN relaxes each crystal first and searches its magnetic orders. r²SCAN0 then relaxes it again on a coarser k-mesh, and its energy is corrected to the usual mesh by the change that r²SCAN shows between the two. In HSE06, where we tested it, that leaves an error of about 2 meV per atom in an insulator, and up to 20 in a metal. Where both functionals give a crystal no moments and a gap of over 0.15 eV, and r²SCAN shows that the coarser mesh displaces its structure, that is corrected in the same way.", "caveats": ["Holding 4f in the core can leave false steps in formation energy against La and Lu, which keep it in the valence. We haven't measured them in r²SCAN0. A frozen 4f shell overstates the lanthanides' contraction. In our r²SCAN tests against measured cells, insulators' volumes were typically 2% too large with Pr or Nd and 1 to 2% too small with Dy to Tm, against 0.5% too large with Y, La or Lu.", "Our PAW files hold the 4f electrons of Er in the core, as those of a trivalent ion, so its 4f moments and levels are left out unless a method treats that shell by name."]}, "notes": ["Er is calculated as trivalent, with its 4f electrons held in the core, so their moment and levels are left out. Its PAW file is pslibrary's, regenerated by Quantum ESPRESSO 7.5's atomic code with an added f projector that was set by agreement with VASP.", "Holding 4f in the core can leave false steps in formation energy against La and Lu, which keep it in the valence. We haven't measured them in r²SCAN0. A frozen 4f shell overstates the lanthanides' contraction. In our r²SCAN tests against measured cells, insulators' volumes were typically 2% too large with Pr or Nd and 1 to 2% too small with Dy to Tm, against 0.5% too large with Y, La or Lu.", "r²SCAN0 began from r²SCAN's result, and ran on a coarser k-mesh. Its energy is corrected to the usual mesh by the change that r²SCAN shows between the two, which in a metal leaves it uncertain by 5 to 20 meV per atom."], "values": {"volume_Å3_per_atom": 16.53, "density_g_per_cm3": 18.9, "formation_energy_eV_per_atom": -1.25, "band_gap_eV": 0.0, "magnetic_order_without_4f_moments": "none"}, "structure": {"cell": {"a": 4.044}, "sites": [["Er", "1a", 0, 0, 0], ["Pt", "3c", 0, 0.5, 0.5]], "relaxed_in": "r²SCAN0", "starting_structure": "a measured one from the Crystallography Open Database", "before_relaxation": {"space_group": "Pm-3m", "cell": {"a": 4.052}, "sites": [["Er", "1a", 0, 0, 0], ["Pt", "3c", 0, 0.5, 0.5]]}}, "measured": ["Measured at an unlisted temperature: a = 4.052 Å (Erdmann and Keller, Journal of Solid State Chemistry 7, 40, 1973; COD 1524324). The relaxed volume is 0.6% smaller."], "notes_on_the_results": {"notes": ["Relaxed ErPt₃: space group Pm-3m, 4 atoms in the primitive cell, 16.53 Å³ per atom, 18.90 g/cm³", "Neighbours: Er has 12 Pt at 2.86 Å [cuboctahedron]. Pt has 4 Er at 2.86 Å and 8 Pt at 2.86 Å [cuboctahedron].", "Formation energy: −1.250 eV per atom, from hcp Er (space group P6_3/mmc, with weak ferromagnetic 5d moments in r²SCAN0) and fcc Pt (space group Fm-3m, ferromagnetic in the lowest state that our search found in r²SCAN0, unlike the real metal).", "Magnetism: no moments. Er's 4f moment is left out, since its 4f electrons are held in the core. No lower state with moments came from a search in r²SCAN, or from a start with high spins in r²SCAN0.", "r²SCAN had relaxed the crystal to 16.81 Å³ per atom.", "Band gap (r²SCAN0): none, so it is a metal."]}, "run_times": {"this_calculation": ["The learned potential PET-OMat, first guess at the structure, which DFT may not use (4 atoms): 12 s on 4 vCPUs (Intel Xeon).", "Our DFT code, r²SCAN single point, 6 runs (4 atoms): from 3 s (500 k-points) to 7 s (500 k-points, spin-polarised, light settings) on 4 vCPUs (AMD EPYC), summing to 29 s.", "Our DFT code, r²SCAN relaxation, 2 runs (4 atoms): 8 s (9×9×9 k-mesh, 5 steps) and 14 s (3,456 k-points, 4 steps) on 4 vCPUs (AMD EPYC).", "Our DFT code, r²SCAN0 single point, 3 runs (4 atoms, 500 k-points): from 28 s to 2.0 min (spin-polarised) on 16 vCPUs (AMD EPYC), summing to 4.1 min.", "Our DFT code, r²SCAN0 relaxation (4 atoms, 500 k-points, 5 steps): 97 s on 16 vCPUs (AMD EPYC).", "Together these used 96 vCPU-minutes."]}}